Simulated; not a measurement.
{"formula": "NiPd", "space_group": "C2/m", "property": "magnetic moments under pressure", "method": {"name": "r²SCAN, from cells of slightly less and more volume with the shape and atoms relaxed, at 0 K", "program": "dft", "known_error": "In our tests of r²SCAN on three strongly magnetic metals, the net moment's fall with pressure was within 12% of the measured one in two of them, but three times too small in YFe₂, and in 29 crystals whose d ln m/d ln V was 1 or more, another meta-GGA found no magnetic order in half, and typically differed by a factor of two in the rest."}, "notes": ["The remaining notes are on the crystal's structure and ground state.", "r²SCAN can give a metal moments that are too large, or that the real one lacks, and can choose the wrong order."], "structure": {"cell": {"a": 8.85, "b": 2.673, "c": 4.493, "beta": 103.73}, "sites": [["Ni", "4i", 0.1364, 0, 0.372], ["Pd", "4i", 0.3831, 0, 0.1481]], "relaxed_in": "r²SCAN", "starting_structure": "a calculated one from the Alexandria database"}, "values": {"log_moment_slope_with_log_volume": 0.29, "hydrostatic_bulk_modulus_GPa": 188}, "ground_state": {"method": "r²SCAN", "program": "dft", "energy_above_hull_meV_per_atom": 44, "magnetic_order": "ferromagnetic"}, "notes_on_the_results": {"notes": ["With 2% less and more volume (steps of 0.02 in ln V), and the shape and atoms relaxed, in the same magnetic order, the pressure changes by +3.97 and −3.56 GPa, which is a bulk modulus of 188 GPa. Each 1% of volume changes a by 0.31%, b by 0.28% and c by 0.41%, and the angles too.", "The integral of the spin density's size, which is 0.68 μB per atom, changes by −0.62% when squeezed and by +0.56% when stretched, so d ln m/d ln V is 0.29. The net moment changes by −0.005 and +0.004 μB per formula unit."]}, "run_times": {"this_property": ["r²SCAN relaxation in a fixed cell, 9 runs (4 atoms, 4,320 k-points, spin-polarised): from 32 s (1 step) to 53 s (3 steps) on 16 vCPUs (AMD EPYC), summing to 6.4 min."]}}